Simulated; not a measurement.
{"formula": "CoTa2S6", "space_group": "C2/m", "property": "band gap", "method": {"name": "HSE06, without phonons or spin–orbit coupling, but for the values that name the coupling", "program": "dft", "known_error": "In our tests on 44 magnetic insulators of 3d metals, HSE06 missed the measured gap, mostly an edge of absorption, by 0.7 eV on average, and was usually too wide."}, "notes": ["Whether the gap is direct is judged in the zone of the magnetic cell, which is 4 times as large as the crystal's primitive cell and folds its bands.", "HSE06 can open a false gap in a magnetic chalcogenide, pnictide or intermetallic compound of V, Cr, Fe, Co or Ni that is really a metal, or make a real gap far too wide: in one of our tests three times the measured one.", "That is with the moments along c, and is only an estimate, since a magnet's band edges may be other states in the two methods.", "The remaining notes are on the crystal's structure and ground state.", "r²SCAN's large moments can open a gap in a chalcogenide or pnictide of Fe, Co or Ni that is really a metal, as FeSe is, though a real gap may also be over twice as wide.", "r²SCAN+rVV10 can choose the wrong magnetic order, or give one to a crystal that really has none."], "caution": "The crystal's structure or ground state is in some doubt; see the notes after the results.", "structure": {"cell": {"a": 11.974, "b": 3.266, "c": 9.921, "beta": 117.67}, "sites": [["Co", "2a", 0, 0, 0], ["Ta", "4i", 0.3153, 0, 0.7083], ["S", "4i", 0.0089, 0, 0.2273], ["S", "4i", 0.2072, 0, 0.1182], ["S", "4i", 0.3423, 0, 0.4627]], "relaxed_in": "r²SCAN+rVV10", "starting_structure": "a calculated one from the Alexandria database"}, "values": {"band_gap_eV": 0.44, "gap_type": "indirect", "least_direct_gap_eV": 0.51, "band_gap_with_spin_orbit_eV": 0.45}, "ground_state": {"method": "r²SCAN+rVV10", "program": "dft", "energy_above_hull_meV_per_atom": 48, "band_gap_eV": 0.15, "band_gap_with_spin_orbit_eV": 0.16, "magnetic_order": "antiferromagnetic", "kind_of_order_is_decided_in_this_method": false}, "notes_on_the_results": {"notes": ["The gap with spin–orbit coupling is HSE06's, plus the 0.01 eV that the coupling adds to the gap in r²SCAN+rVV10 on this structure.", "The coupling changes the ground state's gap, and its direct gaps on average, by so little that the bands are taken not to be inverted by it.", "The remaining notes are on the crystal's structure and ground state.", "In its magnetic order, a distortion strains the crystal by up to 1.8% and shifts atoms by up to 0.10 Å, which is averaged out in the structure that is given.", "The ground state's band edges weren't searched for again with spin–orbit coupling, so its gap with that may be too wide."]}, "run_times": {"this_property": ["HSE06 single point with band energies, 4 runs (36 atoms, 12 k-points, spin-polarised): from 2.3 min (bands at 10 k-points) to 7.4 min (bands at 14 k-points) on 32 vCPUs, summing to 19 min.", "PBEsol+U single point, 2 runs (36 atoms, 6 k-points, spin-polarised): 24 to 32 s each on 4 vCPUs (AMD EPYC).", "PBEsol+U search for the lowest filling of the orbitals (36 atoms, 6 k-points, spin-polarised, light settings): 5.8 min on 4 vCPUs (AMD EPYC).", "HSE06 single point with band energies (36 atoms, 12 k-points, bands at 10 k-points, spin-polarised): 35 min on 32 vCPUs (Intel Xeon).", "Together these used 30 vCPU-hours."]}}